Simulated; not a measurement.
{"formula": "BaLaAgTeSe2", "space_group": "Cmcm", "property": "orbital make-up of the electronic states", "method": {"name": "r²SCAN+rVV10, with Löwdin's projections of the states", "program": "our DFT code", "known_error": "In our tests on 61 crystals, our DFT code and VASP agreed within 0.05 eV on a centre and 1 point on a share nine times in ten, but another choice of orbitals often changes a share by 10 to 60% of itself, and typically moves a centre by 0.1 eV, or by 0.3 for an early metal's d and 0.7 for a metal's p."}, "notes": ["Our DFT code projects the states on free atoms' orbitals, made orthogonal by Löwdin's method, and our own script averages over energy, so counts and shares are approximate.", "A shell's centre is the mean energy of the middle 80% of its filled states, over all its element's atoms, and its marks are the means around their 10% and 90% points. Its count includes its share of the bonds, so a formally empty shell has one too.", "Energies are from the valence-band top, and states are counted down to −12 eV, or −17 for Ba 5p, La 5d, Te 5s, Te 5p and Se 4p. A shell may have gaps between its marks, so its centre is a mean and needn't be a level. Weight in a distant band can pull a mark far out, and the centre too.", "The shares of the highest filled and the lowest empty state are means over any states that are degenerate with them. Those within 0.3 eV can differ, since a flatter band nearby can outweigh that state.", "The rest of the states lies in shells that aren't named, such as most elements' outer s, or in no orbital, as between the atoms. Most metals' empty p shells aren't projected on, so their neighbours' counts and shares take in part of that weight.", "The empty d shell of Ba is projected on for the shares, and not for the counts.", "The d shells of Ba and La are wide enough to take in part of the neighbours' states, so their weight in the filled states can be too high.", "The f shell of La is empty in the free atom, so its count is mixed in from other states, and its weight in the filled states depends much on the projection.", "These states are calculated without spin–orbit coupling, which would split Ba 5p, Se 4p and Te 5p.", "The remaining notes are on the crystal's structure and ground state.", "r²SCAN+rVV10 puts Cu's and Ag's filled d levels too high, so such a compound's gap is typically 0.6 to 1.1 eV too narrow, and can close.", "With spin–orbit coupling a gap in r²SCAN+rVV10 is usually too narrow, so it needn't be nearer the real one than the gap without."], "structure": {"cell": {"a": 4.412, "b": 14.653, "c": 11.638}, "sites": [["Ag", "4c", 0, 0.4765, 0.25], ["Ba", "4c", 0, 0.7719, 0.25], ["La", "4a", 0, 0, 0], ["Te", "4c", 0, 0.0933, 0.25], ["Se", "8f", 0, 0.3677, 0.0677]], "relaxed_in": "r²SCAN+rVV10", "starting_structure": "a calculated one from the Open Quantum Materials Database"}, "values": {"filled_shells": {"Ag 4d": {"electrons_per_atom": 9.8, "centre_eV": -3.98, "lower_mark_eV": -4.4, "upper_mark_eV": -2.0}, "Ba 5p": {"electrons_per_atom": 6.0, "centre_eV": -13.09, "lower_mark_eV": -13.4, "upper_mark_eV": -12.2}, "La 5d": {"electrons_per_atom": 1.9, "centre_eV": null, "lower_mark_eV": null, "upper_mark_eV": -1.1}, "La 4f": {"electrons_per_atom": 0.2, "centre_eV": -1.18, "lower_mark_eV": -3.7, "upper_mark_eV": -0.4}, "Te 5s": {"electrons_per_atom": 1.8, "centre_eV": -10.48, "lower_mark_eV": -11.2, "upper_mark_eV": -8.9}, "Te 5p": {"electrons_per_atom": 4.9, "centre_eV": -1.99, "lower_mark_eV": -4.2, "upper_mark_eV": -0.5}, "Se 4p": {"electrons_per_atom": 4.9, "centre_eV": -1.91, "lower_mark_eV": -3.7, "upper_mark_eV": -0.8}}, "shares_within_0.3_eV_of_the_valence_band_top_percent": {"Te 5p": 47, "Se 4p": 28, "Ag 4d": 13, "La 4f": 4, "Ba 5d": 3, "La 5d": 2, "the rest": 2}, "shares_within_0.3_eV_of_the_conduction_band_bottom_percent": {"La 5d": 51, "Ba 5d": 35, "Se 4p": 4, "La 4f": 2, "Ag 4d": 2, "Te 5p": 1, "the rest": 6}, "shares_of_the_highest_filled_state_percent": {"Te 5p": 51, "Se 4p": 27, "Ag 4d": 12, "La 4f": 5, "Ba 5d": 3, "the rest": 2}, "shares_of_the_lowest_empty_state_percent": {"La 5d": 51, "Ba 5d": 37, "Se 4p": 3, "Ag 4d": 3, "Te 5p": 1, "the rest": 5}}, "ground_state": {"method": "r²SCAN+rVV10", "program": "our DFT code", "energy_above_hull_meV_per_atom": 40, "magnetic_order": "none"}, "notes_on_the_results": {"notes": ["Part of La 5d lies far down, among the s bands, which pull its lower mark down to −10.1 eV, and can pull its centre too, which comes out at −2.84 eV, so neither is given as a value.", "The highest energy at which Ba 5p holds most of the states is −12.83 eV, and the next band begins 0.50 eV above that."]}, "run_times": {"this_property": ["Our DFT code, r²SCAN+rVV10 single point with density of states, 2 runs (12 atoms, 108 k-points, 845-point k-mesh for the density of states): 47 to 68 s each on 16 vCPUs (AMD EPYC).", "Of these, the runs added for the analysis of the shells (methods run: r²SCAN+rVV10) used 13 vCPU-minutes.", "Of these, the runs added for the analysis of the band edges (methods run: r²SCAN+rVV10) used 18 vCPU-minutes.", "A calculation may also rest on runs that weren't added for it."]}}